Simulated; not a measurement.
{"formula": "RhPtBi4", "space_group": "P2_1/c", "property": "orbital make-up of the electronic states", "method": {"name": "r²SCAN+rVV10, with Löwdin's projections of the states", "program": "our DFT code", "known_error": "In our tests on 61 crystals, our DFT code and VASP agreed within 0.05 eV on a centre and 1 point on a share nine times in ten, but another choice of orbitals often changes a share by 10 to 60% of itself, and typically moves a centre by 0.1 eV, or by 0.3 for an early metal's d and 0.7 for a metal's p."}, "notes": ["Our DFT code projects the states on free atoms' orbitals, made orthogonal by Löwdin's method, and our own script averages over energy, so counts and shares are approximate.", "A shell's centre is the mean energy of the middle 80% of its filled states, over all its element's atoms, and its marks are the means around their 10% and 90% points. Its count includes its share of the bonds, so a formally empty shell has one too.", "Energies are from the Fermi level, and states are counted down to −12 eV, or −17 for Bi 6s and Bi 6p. A shell may have gaps between its marks, so its centre is a mean and needn't be a level. Weight in a distant band can pull a mark far out, and the centre too.", "Densities of states are of both spins, and are converged to about 5%, except beside narrow peaks and in dips. Those at the Fermi level are averaged over about 0.1 eV, so beside a steep edge they take in its tail.", "The rest of the states lies in shells that aren't named, such as most elements' outer s, or in no orbital, as between the atoms. Most metals' empty p shells aren't projected on, so their neighbours' counts and shares take in part of that weight.", "These states are calculated without spin–orbit coupling, which would split Bi 6p and Pt 5d."], "values": {"filled_shells": {"Rh 4d": {"electrons_per_atom": 8.5, "centre_eV": -2.2, "lower_mark_eV": -4.0, "upper_mark_eV": -1.0}, "Pt 5d": {"electrons_per_atom": 9.0, "centre_eV": -3.31, "lower_mark_eV": -4.6, "upper_mark_eV": -1.9}, "Bi 6s": {"electrons_per_atom": 1.8, "centre_eV": -10.84, "lower_mark_eV": -12.3, "upper_mark_eV": -6.3}, "Bi 6p": {"electrons_per_atom": 3.1, "centre_eV": -2.82, "lower_mark_eV": -6.1, "upper_mark_eV": -0.4}}, "states_at_the_fermi_level_per_eV_per_atom": 0.65, "mean_states_per_eV_per_atom_in_ranges_from_the_fermi_level": {"−1.5 to 0 eV": 0.75, "−0.3 to 0 eV": 0.78, "0 to 0.3 eV": 0.38, "0 to 1.5 eV": 0.35}, "shares_at_the_fermi_level_percent": {"Bi 6p": 75, "Rh 4d": 12, "Pt 5d": 4, "Bi 6s": 3, "the rest": 6}, "states_at_the_fermi_level_per_eV_per_atom_of_its_element": {"Rh 4d": 0.45, "Pt 5d": 0.17, "Bi 6s": 0.03, "Bi 6p": 0.73}}, "structure": {"cell": {"a": 6.67, "b": 6.681, "c": 6.69, "beta": 90.17}, "sites": [["Rh", "2a", 0, 0, 0], ["Pt", "2d", 0.5, 0, 0.5], ["Bi", "4e", 0.1242, 0.1334, 0.6342], ["Bi", "4e", 0.3655, 0.6277, 0.6274]], "relaxed_in": "r²SCAN+rVV10", "starting_structure": "a calculated one from the Alexandria database"}, "ground_state": {"method": "r²SCAN+rVV10", "program": "our DFT code", "energy_above_hull_meV_per_atom": 51, "magnetic_order": "none"}, "notes_on_the_results": {"notes": ["Within 1.5 eV of the Fermi level the density of states, per eV and atom and averaged over about 0.1 eV, is highest (1.03) at −1.00 eV. Within 1.5 eV of the Fermi level it is lowest (0.16) at +0.60 eV."]}, "run_times": {"this_property": ["Our DFT code, r²SCAN+rVV10 single point with density of states (12 atoms, 6×6×6 k-mesh, 10×10×10 k-mesh for the density of states): 81 s on 16 vCPUs (Intel Xeon)."]}}